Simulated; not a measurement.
{"formula": "Pd3Pt", "space_group": "Pm-3m", "property": "magnetocrystalline anisotropy and orbital moments", "method": {"name": "r²SCAN with spin–orbit coupling, by second variation with a local stand-in for r²SCAN's exchange–correlation kernel in the spins' response", "program": "dft", "known_error": "We haven't tested its orbital moments against measurements."}, "notes": ["Orbital moments are means over a site's atoms, within atomic spheres, in second variation, and positive where parallel to the atom's spin.", "The finest k-mesh has 686 points, with 46 empty bands and a smearing of 0.1 eV.", "The remaining notes are on the crystal's structure and ground state.", "The magnetic orders were compared without spin–orbit coupling, which is strong on Pt, and can change which is lowest."], "caution": "The crystal's structure or ground state is in some doubt; see the notes after the results.", "values": {"anisotropy_constant_MJ_per_m3": null, "spin_magnetisation_T": 0.33, "orbital_moments_μB": {"spins along a": {"Pd": 0.02, "Pt": 0.188}}}, "structure": {"cell": {"a": 3.916}, "sites": [["Pd", "3c", 0, 0.5, 0.5], ["Pt", "1a", 0, 0, 0]], "relaxed_in": "r²SCAN", "starting_structure": "a calculated one from the Alexandria database"}, "ground_state": {"method": "r²SCAN", "program": "dft", "energy_above_hull_meV_per_atom": 4, "magnetic_order": "ferromagnetic"}, "notes_on_the_results": {"notes": ["Spin–orbit coupling is added to the collinear state by second variation. In r²SCAN the spin moments within atomic spheres are Pd 0.42, Pt 0.49 μB.", "The crystal and its order are cubic, so to second order in the coupling no direction is favoured. The fourth-order constant that is left isn't calculated. In a metal it is usually some hundredths of a MJ/m³, but can be much more where an atom has a large orbital moment.", "The remaining notes are on the crystal's structure and ground state.", "DFT often gives a metal weak moments that the real one lacks, so this one's may not be real.", "Spin–orbit coupling takes the ground state's largest spin moment from 0.42 to 0.27 μB."]}, "run_times": {"this_property": ["r²SCAN single point with force-theorem magnetic anisotropy (4 atoms, 686 k-points, spin-polarised): 21 s on 4 vCPUs (Intel Xeon)."]}}